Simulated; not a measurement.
{"formula": "Ba2US6", "space_group": "P4_2/nmc", "property": "electric field gradients and quadrupole couplings", "method": {"name": "r²SCAN+rVV10", "program": "dft", "known_error": "In our tests on 74 crystals, none a known magnet or with a U, 83 quadrupole couplings lay typically 10% from the measured ones, but small ones can be far off, and in four salts with nearly degenerate d orbitals Fe's Mössbauer splittings were mostly 1.6 to 3 times too large."}, "notes": ["The gradients are for atoms at rest. Vzz is the tensor's principal value of largest size. A coupling is the size of eQVzz/h, for the isotope's tabulated quadrupole moment Q (Stone, IAEA, INDC(NDS)-0833, 2021). A site's number counts its element's sites in the structure's order.", "Spin–orbit coupling is left out, which can move the gradients at and beside U. In our tests it moved some heavy elements' by next to nothing, and Bi's in Bi₂Se₃ by over half.", "The remaining notes are on the crystal's structure and ground state.", "A partly filled 5f shell has several states in r²SCAN, and a calculation can end in one that is up to 0.1 eV per atom above the lowest, with another gap and another ranking of the magnetic orders.", "The ground state's moments on uranium are the spins alone, without the orbital moments that spin–orbit coupling brings. The real moments on uranium, and their order, may be quite different, or they may vanish.", "r²SCAN puts the filled 5f levels of uranium too high and the empty ones too low, so the real gap may be much wider than r²SCAN's.", "With spin–orbit coupling a gap in r²SCAN+rVV10 is usually too narrow, so it needn't be nearer the real one than the gap without.", "r²SCAN+rVV10 can choose the wrong magnetic order, or give one to a crystal that really has none."], "caution": "Some of these results are doubtful; see the notes after them.", "structure": {"origin_choice": 2, "cell": {"a": 5.444, "c": 15.74}, "sites": [["Ba", "4c", 0.75, 0.25, 0.116], ["U", "2a", 0.75, 0.25, 0.75], ["S", "4d", 0.25, 0.25, 0.2274], ["S", "8g", 0.25, 0.559, 0.4166]], "relaxed_in": "r²SCAN+rVV10", "starting_structure": "a measured one from the Crystallography Open Database"}, "values": {"sites": {"Ba": {"Vzz_1e21_V_per_m2": 6.48, "asymmetry": 0.44, "isotope": "137Ba", "quadrupole_coupling_size_MHz": 37.0, "highest_NQR_line_MHz": 19.1}, "U": {"Vzz_1e21_V_per_m2": null}, "S1": {"Vzz_1e21_V_per_m2": 2.36, "asymmetry": 0.6, "Vzz_axis": "at right angles to c", "isotope": "33S", "quadrupole_coupling_size_MHz": 3.96, "highest_NQR_line_MHz": 2.09}, "S2": {"Vzz_1e21_V_per_m2": 25.7, "asymmetry": 0.21, "Vzz_axis": "towards a neighbouring S", "isotope": "33S", "quadrupole_coupling_size_MHz": 43.1, "highest_NQR_line_MHz": 21.7}}}, "ground_state": {"method": "r²SCAN+rVV10", "program": "dft", "energy_above_hull_meV_per_atom": 0, "magnetic_order": "ferromagnetic", "kind_of_order_is_decided_in_this_method": false}, "notes_on_the_results": {"notes": ["In 10²¹ V/m², Vzz comes out as +14.1 (asymmetry 0.83) at U. That isn't given as a value, since the f shell may be partly filled, and this calculation can't be relied on for which of its orbitals are filled.", "By Löwdin's projections, S1's p orbital along the axis of Vzz holds 1.55 electrons, and the two across it 1.55 each on average; S2's p orbital along the axis of Vzz holds 1.04 electrons, and the two across it 1.68 each on average. These counts move charge from anions to cations, so they compare only between sites with like neighbours, and to about 0.03 electron. In our tests such counts followed large changes of a gradient, but not always those of about 10%.", "The gradients are those of the magnetic state, whose order, uneven filling of the orbitals or slight distortion can give a site a gradient or an asymmetry that the structure's symmetry forbids. Where it makes a site's atoms differ, the largest is given. Vzz runs from +2.02 to +2.36 at S1. An NQR line leaves out the hyperfine field of that order, which would split it.", "Where the asymmetry is near 1, Vzz's sign and axis say little.", "The remaining notes are on the crystal's structure and ground state.", "The magnetic order is undecided, since the lowest states are too close to rank with confidence.", "A distortion to a lower symmetry strains the crystal by up to 0.5% and shifts atoms by up to 0.02 Å, which is averaged out in the structure that is given."]}, "run_times": {"this_property": ["r²SCAN+rVV10 single point with electric field gradients (18 atoms, 100 k-points, spin-polarised): 49 s on 16 vCPUs (AMD EPYC).", "r²SCAN+rVV10 single point (18 atoms, 100 k-points, spin-polarised): 51 s on 16 vCPUs (AMD EPYC).", "Together these used 27 vCPU-minutes."]}}